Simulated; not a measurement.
{"step": "chain-C6* → CCCCC* + C*", "abbreviations": {"chain-C6": "a chain of bare carbon atoms, C6"}, "face": "Ru(10-15)", "about": "Part of a survey of atoms and small clusters of C, B, Si and P, some with N or O, which a precursor or co-reactant might leave in the thermal atomic layer deposition of Ru on itself. The slab was cut from the crystal at rev-vdW-DF2's lattice (a = 2.711, c = 4.276 Å), and is 7.2 Å thick, with its lowest 50% of atoms held. It has narrow (0001) terraces, between steps of both close-packed sorts. In rev-vdW-DF2's tests of this slab with Cl, CO and an adatom, a finer k-mesh than the energies' moved an energy of adsorption by up to 0.01 eV (0.6%), a wider cell (where the site was the same) by 0.01 eV (0.6%), and more held layers by 0.13 eV (7.0%), where the percentages are of those energies' mean size.", "method": "Plane-wave PAW DFT in our DFT code. rev-vdW-DF2 made the structures and vibrations, from starts that learned potentials proposed, and r²SCAN+rVV10, optB88-vdW and RPBE are single points on those structures. optB88-vdW is close kin to rev-vdW-DF2, so their agreement shows little, and RPBE has no dispersion, so it binds large fragments too weakly. A star marks what is adsorbed. Each fragment is alone in its cell on a clean face, where a film that grows is crowded and rough. Energies are electronic, with no zero-point energy unless they say so. The slab is Ru80, with its lowest 40 atoms held, in a cell of 1.35 nm² by 20 Å, with a dipole correction. Its k-mesh is 2×2 shifted for structures and 3×3 for energies, which are extrapolated from a Gaussian smearing of 0.2 eV. Each energy had a search for lower electronic states. rev-vdW-DF2's also tested for a magnet, and the other methods have spin only where it found one. Wavenumbers are with the slab held still, so by the reduced mass the stretch of a bond to one of its atoms is too low, by up to about half where that atom is much the lighter. Reactants and products are each at their lowest found, and apart, from runs that aren't among those timed here. Atoms count as bonded within 1.22 times the sum of their covalent radii plus 0.1 Å, and hollows of different stacking aren't told apart.", "search": "The learned potential PET-MAD began 18 scans and 40 guesses with the bonds half made, and refined the lowest, which it also tried at 24 other places. Another learned potential climbed from 32 copies of the lowest tops. DFT tried 2 of the lowest paths, and a lower one may exist. Moves between sites and conformers are taken to be faster than the step. One calculator jumped between all these structures, which is the likely cause of any warning on its trajectory's energy.", "known_errors": ["Against 15 barriers of small molecules on Ru, Rh, Ir and NiAl, derived from measurements (three are those of functionals that match molecular beams, one of them RPBE), the mean absolute error was 0.41 eV (46% of the mean size) in rev-vdW-DF2, 0.50 (55%) in r²SCAN+rVV10, 0.35 (39%) in optB88-vdW and 0.16 (18%) in RPBE. On average rev-vdW-DF2 put the 7 from the gas 0.56 eV (77%) too low, the 5 splittings on the surface 0.29 eV (31%) too low and the 3 recombinations 0.28 eV (22%) too high. In rev-vdW-DF2, 29 differences between them of over 0.2 eV (0.87 on average) were 58% off, and 86% had the right sign. So rev-vdW-DF2 missed our pass mark (0.2 eV and 25%, with differences under 50% off and 85% right in sign). RPBE met it. Trends between faces are barely tested. No measured case had a halogen, a precursor or a large ligand, or was on Mo or a silicide.", "No measured case had B, Si, P, a bare cluster or a C–C scission, and the error in an energy of formation grows with each atom.", "A random 162 steps were searched again on PET-MAD alone, about three times as hard and from another seed. In rev-vdW-DF2 its top was over 0.1 eV lower (about 14% of a typical barrier) in 24, and that much higher in 11. Only 10 of the lower ones were converged saddles that lead to the products, and those were at most 0.5 eV lower.", "As a test of the program alone, VASP made r²SCAN+rVV10 single points on the same structures for 1099 steps of smaller fragments without spin. Its barriers differed from our DFT code's by a mean 0.004 eV (0.6% of their mean size), and by at most 0.03."], "outcome": "The top is a saddle that was converged on DFT's forces, with a negative curvature along its mode. DFT relaxations from its two sides gave the structures before and after it. Those could stop at 0.05 eV/Å, so either may be a shelf and no true minimum.", "top_above_the_reactants_eV": {"rev-vdW-DF2": 1.14, "r²SCAN+rVV10": 1.22, "optB88-vdW": 1.18, "RPBE": 1.18, "range": "0.08 eV, 7% of their mean size (0.08 eV without RPBE)"}, "reaction_energy_eV": {"rev-vdW-DF2": -0.05, "r²SCAN+rVV10": -0.05, "optB88-vdW": 0.03, "RPBE": -0.04, "range": "0.08 eV, of values near zero (0.08 eV without RPBE)", "signs": "too near zero to tell"}, "rates": {"about": "By transition-state theory, at kT/h over the highest in free energy of the top and the two sides, with no tunnelling, diffusion or count of equivalent paths. Where two fragments meet, a constant is per site, and is to be multiplied by both coverages. The adsorbate's atoms vibrate harmonically on a rigid slab, with imaginary modes and those under 50 cm⁻¹ raised to that, which understates the entropy of what is loosely bound.", "°C": [200, 300, 400], "forward": {"rev-vdW-DF2_zero_point_change_to_the_top_eV": -0.07, "rev-vdW-DF2_prefactor_over_the_top_at_300_°C_per_s": "7.4e+12", "log10_rate_constant_per_s": {"rev-vdW-DF2": [1.4, 3.4, 4.9], "r²SCAN+rVV10": [0.6, 2.8, 4.3], "optB88-vdW": [1.0, 3.1, 4.6], "RPBE": [1.0, 3.1, 4.6], "range": [0.8, 0.6, 0.6], "range_without_RPBE": [0.8, 0.6, 0.6]}}, "backward": {"rev-vdW-DF2_zero_point_change_to_the_top_eV": 0.0, "rev-vdW-DF2_prefactor_over_the_top_at_300_°C_per_s": "7.1e+12", "log10_rate_constant_per_s": {"rev-vdW-DF2": [0.1, 2.4, 4.0], "r²SCAN+rVV10": [-0.7, 1.7, 3.4], "optB88-vdW": [0.5, 2.7, 4.2], "RPBE": [-0.2, 2.1, 3.7], "range": [1.2, 1.0, 0.8], "range_without_RPBE": [1.2, 1.0, 0.8]}}}, "in_rev-vdW-DF2": {"apart": {"chain-C6*": "C to 4 Ru (×2); C to 2 Ru (×4)", "C*": "C to 5 Ru", "CCCCC*": "C to 4 Ru; C to 2 Ru (×2); C to 3 Ru (×2)"}, "along_the_path": {"before": {"eV_against_the_top_on_the_structures_mesh": -1.08, "parting_C1–C2_Å": 1.43, "bonded": "C to 4 Ru; C to 2 Ru (×4); C to 3 Ru"}, "top": {"eV_against_the_top_on_the_structures_mesh": 0.0, "parting_C1–C2_Å": 2.08, "bonded": "C to 4 Ru; C to 3 Ru (×2); C to 2 Ru (×3)"}, "after": {"eV_against_the_top_on_the_structures_mesh": -0.52, "parting_C1–C2_Å": 2.89, "bonded": "C to 5 Ru; C to 3 Ru (×2); C to 2 Ru (×3)"}}, "at_the_top": {"bonds_to_the_slab_Å": {"C1–Ru(s)": [2.0, 2.05, 2.11, 2.14], "C2–Ru(s)": [2.02, 2.17, 2.47], "C3–Ru(s)": [2.1, 2.28], "C4–Ru(s)": [2.13, 2.32], "C5–Ru(s)": [2.08, 2.21], "C6–Ru(s)": [2.0, 2.01, 2.17]}, "own_bonds_Å": {"C2–C3": 1.38, "C3–C4": 1.43, "C4–C5": 1.4, "C5–C6": 1.41}, "bader_charge_e": -2.13, "bader_charges_e": {"C1": -0.63, "C2": -0.29, "C3": -0.27, "C4": -0.23, "C5": -0.26, "C6": -0.45}, "work_function_eV": {"clean": 4.87, "with_it": 5.03}, "d_band_centre_of_the_bonded_atoms_when_clean_eV": -1.47, "largest_move_of_a_slab_atom_Å": 0.15, "wavenumbers_cm-1": "481i 230 319 322 372 391 405 436 449 463 472 487 566 601 812 1074 1308 1416", "structure_Å": "C1 0.00 0.00 -0.03; C2 -1.59 -1.23 0.49; C3 -1.13 -2.53 0.50; C4 0.03 -3.34 0.67; C5 0.19 -4.73 0.60; C6 -0.61 -5.73 0.01; Ru(s) -0.94 1.23 -1.46; Ru(s) -0.65 -1.46 -1.46; Ru(s) 1.32 1.51 -0.09; Ru(s) 1.65 -1.22 -0.09; Ru(s) -3.03 -0.36 -0.63; Ru(s) -2.81 -3.06 -0.65; Ru(s) -0.34 -4.16 -1.47; Ru(s) 1.95 -3.85 -0.09; Ru(s) -0.04 -6.94 -1.49; Ru(s) -2.51 -5.80 -0.64"}}, "run_times": ["a search for a fragment's poses with the learned potential PET-MAD (86 atoms): 782 s on 16 vCPUs (Intel Xeon).", "a search for a step's saddles with the learned potential PET-MAD (86 atoms): 575 s on 16 vCPUs (Intel Xeon).", "rev-vdW-DF2 search for a saddle and its ends in our DFT code, with the learned potential PET-MAD choosing the steps (86 atoms): 593 s on 16 vCPUs (AMD EPYC).", "rev-vdW-DF2 relaxation of a slab in our DFT code (80 atoms): 45 s on 16 vCPUs (AMD EPYC).", "rev-vdW-DF2 single point on a slab in our DFT code, with a search for lower electronic states, 3 runs (80 to 86 atoms): 34 to 725 s each on 16 vCPUs (AMD EPYC, Intel Xeon).", "r²SCAN+rVV10 single point on a slab in our DFT code, with a search for lower electronic states, 2 runs (80 to 86 atoms): 133 to 398 s each on 16 vCPUs (AMD EPYC, Intel Xeon).", "optB88-vdW single point on a slab in our DFT code, with a search for lower electronic states, 2 runs (80 to 86 atoms): 45 to 65 s each on 16 vCPUs (AMD EPYC).", "RPBE single point on a slab in our DFT code, with a search for lower electronic states, 2 runs (80 to 86 atoms): 31 to 41 s each on 16 vCPUs (AMD EPYC).", "searches for saddles and their ends with a learned potential, and not DFT (86 atoms): 6 s on one shared H100.", "rev-vdW-DF2 force constants of an adsorbate by finite differences in our DFT code (86 atoms): 744 s on 16 vCPUs (AMD EPYC)."]}